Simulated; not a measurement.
{"formula": "CsKBi2O4", "space_group": "C2", "property": "relaxed structure and formation energy", "method": {"name": "r²SCAN", "program": "dft", "known_error": "On oxides and halides in our tests, it missed measured formation enthalpies by 0.07 eV per atom and volumes by 1% on average. Its competing phases and elements may have used any of our builds. Put on one zero, their energies agreed within 0.13 meV per atom in nine of ten, but about one magnetic run in fifty ended in another state."}, "notes": ["A learned potential took the relaxation's first steps, and DFT finished it. No distortion of lower symmetry was looked for, except any that an order of spins or orbitals brings, so the crystal may be unstable against one.", "The values with spin–orbit coupling rest on a further run, with no atom moved. All the others leave it out. In our tests on four compounds of Pb, formation energies lay 0.12 eV per atom below measured enthalpies on average without the coupling, and 0.03 below with it.", "The hull is built from a list of measured and predicted phases of these elements, in the same method. Most of those were relaxed by a learned potential and then loosely by DFT, which in a few left the potential's cell as it was.", "Without spin–orbit coupling, which lowers free atoms of Tl, Pb, Bi and Po, the cohesive energy is too high.", "A label such as Bi1 counts that element's sites, in the structure's order.", "The formation energy is relative to bcc Cs, bcc K, rhombohedral Bi and O₂ molecules.", "Our list of phases has no other structure of this formula, so none was compared.", "With spin–orbit coupling a gap in r²SCAN is usually too narrow, so it needn't be nearer the real one than the gap without."], "structure": {"cell": {"a": 8.121, "b": 8.906, "c": 5.963, "beta": 123.96}, "sites": [["Cs", "2a", 0, 0, 0], ["K", "2b", 0, 0.2687, 0.5], ["Bi", "2a", 0, 0.5499, 0], ["Bi", "2b", 0, 0.7366, 0.5], ["O", "4c", 0.1809, 0.5895, 0.4605], ["O", "4c", 0.1842, 0.699, 0.9696]], "relaxed_in": "r²SCAN", "before_relaxation": {"source": "a calculated one from the Open Quantum Materials Database", "space_group": "C2", "cell": {"a": 8.09, "b": 8.621, "c": 6.021, "beta": 123.9}, "sites": [["Cs", "2a", 0, 0, 0], ["K", "2b", 0, 0.2726, 0.5], ["Bi", "2a", 0, 0.5431, 0], ["Bi", "2b", 0, 0.7357, 0.5], ["O", "4c", 0.1839, 0.5814, 0.4609], ["O", "4c", 0.1882, 0.6991, 0.9707]]}}, "values": {"formation_energy_eV_per_atom": -1.448, "energy_above_hull_meV_per_atom": 28, "cohesive_energy_eV_per_atom": 3.63, "band_gap_eV": 2.55, "gap_is_direct": true, "least_direct_gap_eV": 2.55, "density_g_per_cm3": 6.07, "volume_Å3_per_atom": 22.36, "magnetic_order": "none", "formation_energy_with_spin_orbit_eV_per_atom": -1.359, "band_gap_with_spin_orbit_eV": 2.45, "least_direct_gap_with_spin_orbit_eV": 2.46, "dimensions_of_bonding": 3, "is_polar": true, "nearest_neighbours_Å": {"Bi–O": 2.08, "K–O": 2.81, "Cs–O": 2.9}, "neighbours": {"Cs": "6 O (2 at 2.90, 2 at 3.04 and 2 at 3.12 Å)", "K": "6 O (2 at 2.81, 2 at 2.94 and 2 at 3.28 Å)", "Bi1": "4 O (2 at 2.08 and 2 at 2.31 Å) [BiO₄, all to one side, with angles of 79, 90, 101 and 162°]", "Bi2": "4 O (2 at 2.08 and 2 at 2.35 Å, the nearest two 102° apart) [BiO₄, all to one side, with angles of 78, 91, 102 and 164°]", "O1": "2 Bi at 2.08 and 2.31 Å (102° apart), 1 Cs at 2.90 Å and 2 K at 2.94 and 3.28 Å", "O2": "2 Bi at 2.08 and 2.35 Å (101° apart), 1 K at 2.81 Å and 2 Cs at 3.04 and 3.12 Å"}, "shortest_distances_of_other_pairs_Å": {"Bi–Bi": 3.41, "Cs–Bi": 3.79, "Cs–K": 3.82, "K–Bi": 3.89}, "lowest_mixture_of_other_formulas": [{"formula": "CsBiO2", "space_group": "C2/c", "share_of_atoms": 0.5, "formation_energy_eV_per_atom": -1.454, "structure_is_from": "the Materials Project"}, {"formula": "KBiO2", "space_group": "C2/c", "share_of_atoms": 0.5, "formation_energy_eV_per_atom": -1.496, "structure_is_from": "the Materials Project"}], "energy_above_that_mixture_meV_per_atom": 28}, "notes_on_the_results": {"notes": ["Through its 4 O, each Bi shares edges with 2 Bi. That count leaves out Cs and K.", "No moments survive from a start with parallel spins.", "The band gap is direct, at the zone-boundary point k = (0, 1, 0). The conduction bands are as low at a point near k = (0.05, 1, 0.06), to within 0.01 eV. Here k is in the reciprocal axes of the conventional cell.", "Without spin–orbit coupling, a wide gap in r²SCAN of an oxide of Bi is typically within about 10% of the measured edge of absorption."]}, "run_times": {"relaxation_and_ground_state": ["The learned potential PET-MAD, first guess at the structure, which DFT may not use (8 atoms): 18 s on 4 vCPUs (AMD EPYC).", "r²SCAN single point, 3 runs (8 atoms): from 7 s (36 k-points) to 42 s (252 k-points) on 4 vCPUs (Intel Xeon), summing to 63 s.", "r²SCAN relaxation (8 atoms, 60 k-points, 7 steps): 26 s on 4 vCPUs (Intel Xeon).", "r²SCAN single point with band energies, 3 runs (8 atoms, 60 k-points): from 13 s (bands at 25 k-points) to 27 s (bands at 116 k-points) on 4 vCPUs (Intel Xeon), summing to 60 s.", "r²SCAN+SOC single point with band energies, 2 runs (8 atoms, 36 k-points): 8 s (bands at 13 k-points) and 10 s (with a search for the band edges over many further k-points) on 16 vCPUs (Intel Xeon).", "Together these used 16 vCPU-minutes."]}}